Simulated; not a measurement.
{"formula": "Mg10Si3O14(OH)4", "space_group": "Pnnm", "property": "the elastic constants, and the bulk, shear and Young's moduli", "method": {"name": "small strains, starting from the crystal as relaxed in rev-vdW-DF2", "program": "VASP 6.6.1", "run_in": "rev-vdW-DF2", "as_run": ["VASP strained the relaxed crystal, in rev-vdW-DF2."], "in_general": "The cell is strained slightly along each independent direction, its atoms are relaxed, and the elastic constants are read from the stresses, in the ground state's own method and magnetic order. The moduli are Hill's means for a dense polycrystal at 0 K. They say how a perfect crystal gives at first, and nothing of when it yields or breaks. Our DFT code, VASP or ABINIT gives the forces and stresses, and our own scripts fit the constants to them. Outside our DFT code they also relax the atoms, and they correct VASP's stress for its cutoff."}, "notes": ["VASP strained the relaxed crystal, in rev-vdW-DF2."], "values": {"bulk_modulus_in_GPa": 142, "shear_modulus_in_GPa": 92, "Young's_modulus_in_GPa": 227}, "structure": {"cell": {"a": 5.131, "b": 14.049, "c": 8.774}, "sites": [["Mg", "4e", 0, 0, 0.3414], ["Mg", "4f", 0, 0.5, 0.3218], ["Mg", "4g", 0.3319, 0.1742, 0], ["Mg", "8h", 0.1581, 0.8231, 0.1761], ["H", "8h", 0.0793, 0.1903, 0.398], ["Si", "2a", 0, 0, 0], ["Si", "4g", 0.0146, 0.3764, 0], ["O", "4g", 0.0077, 0.2584, 0], ["O", "4g", 0.2945, 0.5862, 0], ["O", "4g", 0.3048, 0.9208, 0], ["O", "8h", 0.0187, 0.247, 0.3415], ["O", "8h", 0.145, 0.0735, 0.1455], ["O", "8h", 0.1682, 0.4138, 0.1568]], "relaxed_in": "rev-vdW-DF2", "starting_structure": "a published one from the Crystallography Open Database, whose coordinates are uncertain"}, "notes_on_the_results": {"notes": ["Elastic constants in GPa (atoms relaxed under strains of about 1%, x along a and y in the plane of a and b): C₁₁ = 263, C₁₂ = 64.5, C₁₃ = 90.0, C₂₂ = 290, C₂₃ = 70.9, C₃₃ = 270, C₄₄ = 86.1, C₅₅ = 92.5, C₆₆ = 85.3.", "A polycrystal, by Hill's mean: bulk modulus 142 GPa, shear modulus 92.2 GPa, Young's modulus 227 GPa, Poisson's ratio 0.23."]}, "run_times": {"this_calculation": ["The learned potential PET-OMat, finite-difference Hessian to precondition DFT's relaxation, 7 runs (70 atoms): 22 to 30 s each on 4 vCPUs, summing to 2.9 min.", "VASP, rev-vdW-DF2 relaxation in a fixed cell for the elastic constants, 7 runs (70 atoms, 30 k-points): from 11 min (2 steps) to 36 min (3 steps) on 32 vCPUs (AMD EPYC), summing to 3.3 h.", "Together these used 107 vCPU-hours."]}}